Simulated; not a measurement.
{"reaction": "[Zr(OH)₄(H₂O)₂] + C₆H₉NO₆ ⇌ [Zr(C₆H₆NO₆)(OH)(H₂O)₃] + 2 H₂O", "what": "Exchange of hydroxide, oxide or water for C₆H₉NO₆, to give Zr(IV) with 1 × nitrilotriacetate, at a net charge of 0", "ligand": {"name": "nitrilotriacetate", "as_a_neutral_molecule": "C₆H₉NO₆", "SMILES_without_its_movable_protons,_and_with_its_donors_numbered": "[N:1](CC([O-:4])=[O:5])(CC([O-:6])=[O:7])CC([O-:2])=[O:3]"}, "about": "An equilibrium in water at 25 °C and infinite dilution, of the sort that decides what wet etches, cleans and polishes dissolve and keep in solution. A complex here has one central atom, and is given in its lowest form found, with whatever number of bound waters that has. Ions and ligands are crossed to fill series, so many of these species would really precipitate, polymerise or react further, or form too slowly to be seen, and none of that is considered.", "series": ["Exchange of hydroxide, oxide or water for C₆H₉NO₆, to give M(IV) with 1 × nitrilotriacetate, at a net charge of 0", "Exchange of hydroxide, oxide or water for L, with a charge of 0, to give Zr(IV) with 1 × L, at a net charge of 0", "Exchange of hydroxide, oxide or water for C₆H₉NO₆, to give Zr(IV) with n × nitrilotriacetate, at a net charge of 0", "Exchange of hydroxide, oxide or water for C₆H₉NO₆, to give Zr(IV) with 1 × nitrilotriacetate, at a net charge of q"], "method": {"solvent": "There are two models of the water, both inside a continuum. The fuller one gives each solute 12 explicit outer waters, beyond any that are bound to its centre. The other has no outer waters. The continuum has no hydrogen bonds, and hydrates small or highly charged ions too weakly, so without outer waters a reaction that neutralises charge is often too favourable by many powers of ten.", "structures": "The learned potential OrbMol-v2, with a cheap continuum and corrections from DFT, searched the number of bound waters, the donors, the protons' places, the shape and the conformation. The lowest forms were then relaxed in B3LYP-D4 by PySCF, in C-PCM water with SMD's radii, with def2-SVP on H to F, def2-TZVP on heavier atoms (less the main groups' f functions), and diffuse functions on N, chalcogens and halogens. They were ranked by their free energy in ωB97M-V, the main method, less 8 kJ/mol for each bound water, which is our estimate of its gain from outer waters. The lowest was given outer waters, as were any close second and any likely form with one or two more bound waters, which may last only among outer ones. The lowest of those was then taken, by that method and the potential's vibrations, or by DFT's own where those were in doubt. It's used in every method. The model with no outer waters uses the form from which that cluster was begun, which needn't be its own lowest. Except under its clusters, a species is described below as it is with no outer waters.", "outer_waters": "The learned potential searched about 250 arrangements of the outer waters on that form, and B3LYP-D4 relaxed the whole of the likeliest cluster in which the solute keeps its protons and ligands. Its vibrations are from one-sided differences of DFT's forces, less the potential's estimate of their anharmonic error. A solute X has the chemical potential of X(H₂O)₁₂, less that of (H₂O)₁₂ at a twelfth of the liquid's concentration. One minimum so stands for the liquid's many arrangements. Bound waters may come off as it relaxes, which leaves more than 12 outer ones, and those further ones are subtracted at water's own chemical potential. The solute's conformation isn't searched again among the waters, so it may keep an inner hydrogen bond that they would really open. A free ligand, or an ion with only water's ligands, usually has the mean of two or three independent searches. Any CCSD(T) value with outer waters is ωB97M-V's, plus what CCSD(T) changes in the reaction without them, in which each proton is for this counted as H₃O⁺ less H₂O. There is none if a species has another form among the waters.", "free_energies": "All methods share the terms for nuclear motion: a rigid rotor with B3LYP-D4's unscaled harmonic vibrations, from differences of its forces, with Grimme's free-rotor entropy for modes under about 100 cm⁻¹. Small imaginary wavenumbers, which waters' nearly free turns often give, count as real. The terms include the spin's multiplicity and the symmetry number, which for a complex and its clusters is that of its donors on the nearest ideal polyhedron, halved if it's chiral and its ligand isn't. A linear complex has the whole molecule's, if that is larger. Other forms, conformers and orbital degeneracy aren't counted. Solutes are at 1 mol/L, and water is the pure liquid.", "stand_ins": "So it searched again, with a closed-shell element standing in for the centre, for the outer waters of [Zr(OH)₄(H₂O)₂], and for the outer waters of [Zr(C₆H₆NO₆)(OH)(H₂O)₃]. DFT relaxed both results with the real element, and the second was taken if it was clearly lower or a new form.", "open_forms": "Where one of the free ligand's lowest forms was closed by a hydrogen bond from an acidic OH, its open conformers were searched too, and the lowest was also given outer waters, unless it lay far higher.", "energies": "Final energies are single points by PySCF, in the def2-TZVPD basis with density fitting, in SMD's continuum of water at 25 °C, with SMD18's radii for Br and I and at least 2 Å for each metal. Elements past Kr have def2's scalar-relativistic core potentials, and there is no other relativity, no spin–orbit coupling and no counterpoise correction. The second continuum is C-PCM, with 1.2 times the van der Waals radii (1.32 Å for H, and at least 2.4 Å for metals) and no surface tensions. The values in a vacuum are on the same structures. There most ions with two or more negative charges don't bind their last electrons, which only the basis holds in. ", "water": "With outer waters, a water molecule's chemical potential is the step from (H₂O)₁₂ to (H₂O)₁₃, by the means of about 16 searches of each. Without them, it's that of one molecule in the continuum, at 55.34 mol/L.", "properties": "Charges, spins and Wiberg's bond orders are of ωB97M-V's orbitals in SMD, in intrinsic atomic orbitals that are built on the free atoms' Hartree–Fock orbitals. The frontier levels are that calculation's too, where the lowest empty one is often a diffuse state, and the dipole is about the centre of mass.", "tests": "Of 464 species that were searched again with twice the starts, 13 came out over 14 kJ/mol lower with outer waters, which is 2.5 powers of ten in a constant, and 13 as much higher. The largest fall was 25 kJ/mol. Of 925 searches of outer waters on ions that had several, 1 ended over 25 kJ/mol above their middle one, or the lower of two. Such a stray is left out, but wouldn't be noticed in a complex with a ligand, which nearly always has only one. In 189 reactions with no outer waters, ωB97M-V/def2-QZVPPD was 2.9 kJ/mol from the main method on average (4.2% of their free energies' mean size). In 189 reactions with no outer waters, ωB97M-V by Psi4 was 0.9 kJ/mol from the main method on average (1.3% of their free energies' mean size).", "runs": "The runs below include those on rival forms, whose warnings needn't apply to the forms that are used."}, "doubts": ["Some of these results are doubtful; see the notes after them."], "results": [{"model": "with 12 outer waters", "equation": "[Zr(OH)₄(H₂O)₂] + C₆H₉NO₆ ⇌ [Zr(C₆H₆NO₆)(OH)(H₂O)₃] + 2 H₂O", "known_error": "We found too few measured constants of this sort to check it. As a rough guide, this is the check of our binding constants. Against 553 binding constants that were measured, or follow from measured constants, ωB97M-V's values with 12 outer waters were 2.5 powers of ten off on average (50% of their mean size), with a mean error of +1.8.", "scatter": "Independent searches of one solute's outer waters scatter by about 6 kJ/mol, which here is a standard deviation of about 1.3 in the value.", "log₁₀ K of exchange": {"ωB97M-V": 21.9, "PBE0-D3(BJ)": 19.4, "r²SCAN-D4": 18.4}, "agreement": "The 3 methods agree in sign, and span 3.5, or 16% of ωB97M-V's value. They share the structures and the model of the water, whose errors aren't in that spread."}, {"model": "with no outer waters", "equation": "[Zr(OH)₄(H₂O)₂] + C₆H₉NO₆ ⇌ [Zr(C₆H₆NO₆)(OH)(H₂O)₃] + 2 H₂O", "known_error": "We found too few measured constants of this sort to check it. As a rough guide, this is the check of our binding constants. Against 553 binding constants that were measured, or follow from measured constants, ωB97M-V's values with no outer waters were 9.3 powers of ten off on average (185% of their mean size), with a mean error of +9.3.", "log₁₀ K of exchange": {"ωB97M-V": 22.1, "PBE0-D3(BJ)": 20.9, "r²SCAN-D4": 20.3, "LC-ωPBE-D3(BJ)": 22.4}, "agreement": "The 4 methods agree in sign, and span 2.1, or 10% of ωB97M-V's value. They share the structures and the model of the water, whose errors aren't in that spread.", "in_another_continuum": {"ωB97M-V in C-PCM": 23.5}}], "free_energy's_parts_kJ_per_mol": {"ωB97M-V energy in a vacuum": -205.5, "ωB97M-V SMD solvation": 62.7, "B3LYP-D4 nuclear motion, with spin and symmetry": 16.6, "total with no outer waters": -126.3, "ωB97M-V change to the model with outer waters": 1.1, "total with 12 outer waters": -125.2}, "species": [{"species": "[Zr(OH)₄(H₂O)₂]", "spin": "singlet", "coordination_number": 6, "shape": "distorted octahedral", "opposite_each_other": ["H₂O and OH", "H₂O and OH", "OH and OH"], "bonds_to_the_centre": [{"donor": "OH", "B3LYP-D4_lengths_Å": [2.015, 2.015, 2.033, 2.061], "ωB97M-V_bond_orders": [0.83, 0.83, 0.79, 0.7]}, {"donor": "H₂O", "B3LYP-D4_lengths_Å": [2.362, 2.386], "ωB97M-V_bond_orders": [0.27, 0.25]}], "ωB97M-V_charges_e": {"Zr": 1.71, "H₂O, on average": 0.15, "OH, on average": -0.51}, "most_positive_proton": {"on": "O", "ωB97M-V_charge_e": 0.434, "B3LYP-D4_bond_length_Å": 0.97}, "ωB97M-V_levels_eV": {"highest filled": -10.62, "lowest empty": 0.563}, "ωB97M-V_dipole_D": 12.21, "ωB97M-V_SMD_solvation_energy_kJ_per_mol": -176.8, "B3LYP-D4_zero_point_energy_kJ_per_mol": 250.1, "symmetry_number": 2, "searched": {"relaxations by the learned potential": 264, "constitutions ranked by DFT": 14, "forms that DFT began to relax": 6}, "other_forms": [{"form": "[Zr(OH)₄(H₂O)]", "spin": "singlet", "shape": "trigonal bipyramidal", "donors": {"OH": 4, "H₂O": 1}, "free_energy_above_it_with_no_outer_waters_kJ_per_mol": {"ωB97M-V": 7.4, "PBE0-D3(BJ)": 0.7, "r²SCAN-D4": 7.3, "LC-ωPBE-D3(BJ)": 3.1}}, {"form": "[Zr(OH)₄(H₂O)₃]", "spin": "singlet", "shape": "capped octahedral", "donors": {"H₂O": 3, "OH": 4}, "free_energy_above_it_with_no_outer_waters_kJ_per_mol": {"ωB97M-V": 27.1, "PBE0-D3(BJ)": 32.0, "r²SCAN-D4": 24.3, "LC-ωPBE-D3(BJ)": 34.2}}], "its_clusters_with_outer_waters": [{"hydrogen_bonds_given_to_the_outer_waters": 7, "hydrogen_bonds_taken_from_them": 5, "ωB97M-V_charge_on_them_e": 0.01, "B3LYP-D4_bonds_to_the_centre_Å": {"OH": [2.018, 2.043, 2.054, 2.1], "H₂O": [2.294, 2.315]}, "ωB97M-V_chemical_potential_less_that_with_no_outer_waters_kJ_per_mol": -18.4}, {"hydrogen_bonds_given_to_the_outer_waters": 7, "hydrogen_bonds_taken_from_them": 4, "ωB97M-V_charge_on_them_e": 0.1, "B3LYP-D4_bonds_to_the_centre_Å": {"OH": [2.018, 2.028, 2.04, 2.074], "H₂O": [2.307, 2.366]}, "ωB97M-V_chemical_potential_less_that_with_no_outer_waters_kJ_per_mol": -4.7}, {"hydrogen_bonds_given_to_the_outer_waters": 8, "hydrogen_bonds_taken_from_them": 7, "ωB97M-V_charge_on_them_e": -0.05, "B3LYP-D4_bonds_to_the_centre_Å": {"OH": [2.003, 2.031, 2.077, 2.115], "H₂O": [2.304, 2.339]}, "ωB97M-V_chemical_potential_less_that_with_no_outer_waters_kJ_per_mol": -9.5}]}, {"species": "C₆H₉NO₆", "spin": "singlet", "the_ligands'_movable_protons_are_on": {"amine N": 1, "carboxyl O": 2}, "most_positive_proton": {"on": "O", "ωB97M-V_charge_e": 0.44, "B3LYP-D4_bond_length_Å": 0.978}, "ωB97M-V_most_negative_donor's_charge_e": -0.74, "ωB97M-V_levels_eV": {"highest filled": -10.055, "lowest empty": 0.799}, "ωB97M-V_dipole_D": 18.08, "ωB97M-V_SMD_solvation_energy_kJ_per_mol": -207.7, "B3LYP-D4_zero_point_energy_kJ_per_mol": 438.0, "symmetry_number": 1, "searched": {"relaxations by the learned potential": 792, "constitutions ranked by DFT": 6, "forms that DFT began to relax": 19}, "other_forms": [{"form": "C₆H₉NO₆", "spin": "singlet", "the_ligands'_movable_protons_are_on": {"carboxyl O": 3}, "conformation": "closed by a hydrogen bond from an acidic OH to another of its oxygens", "free_energy_above_it_with_no_outer_waters_kJ_per_mol": {"ωB97M-V": -0.8, "PBE0-D3(BJ)": -2.8, "r²SCAN-D4": 4.7, "LC-ωPBE-D3(BJ)": -1.5}}], "forms_compared_with_outer_waters": {"about": "Each is from its own search, and as DFT left it. Their free energies are by ωB97M-V and the learned potential's vibrations, and are unsure by about 10 kJ/mol. ", "forms": [{"form": "C₆H₉NO₆", "spin": "singlet", "the_ligands'_movable_protons_are_on": {"amine N": 1, "carboxyl O": 2}, "free_energy_kJ_per_mol": 0}, {"form": "C₆H₉NO₆", "spin": "singlet", "the_ligands'_movable_protons_are_on": {"carboxyl O": 3}, "conformation": "closed by a hydrogen bond from an acidic OH to another of its oxygens", "free_energy_kJ_per_mol": 10}]}, "its_clusters_with_outer_waters": [{"hydrogen_bonds_given_to_the_outer_waters": 2, "hydrogen_bonds_taken_from_them": 4, "ωB97M-V_charge_on_them_e": 0.02, "ωB97M-V_chemical_potential_less_that_with_no_outer_waters_kJ_per_mol": -20.0}, {"hydrogen_bonds_given_to_the_outer_waters": 2, "hydrogen_bonds_taken_from_them": 4, "ωB97M-V_charge_on_them_e": 0.05, "ωB97M-V_chemical_potential_less_that_with_no_outer_waters_kJ_per_mol": -14.6}, {"hydrogen_bonds_given_to_the_outer_waters": 2, "hydrogen_bonds_taken_from_them": 4, "ωB97M-V_charge_on_them_e": 0.06, "ωB97M-V_chemical_potential_less_that_with_no_outer_waters_kJ_per_mol": -15.2}]}, {"species": "[Zr(C₆H₆NO₆)(OH)(H₂O)₃]", "spin": "singlet", "coordination_number": 8, "shape": "dodecahedral", "bonds_to_the_centre": [{"donor": "carboxyl O of C₆H₆NO₆", "B3LYP-D4_lengths_Å": [2.146, 2.175, 2.179], "ωB97M-V_bond_orders": [0.51, 0.47, 0.47]}, {"donor": "amine N of C₆H₆NO₆", "B3LYP-D4_lengths_Å": [2.474], "ωB97M-V_bond_orders": [0.33]}, {"donor": "OH", "B3LYP-D4_lengths_Å": [2.011], "ωB97M-V_bond_orders": [0.85]}, {"donor": "H₂O", "B3LYP-D4_lengths_Å": [2.289, 2.355, 2.379], "ωB97M-V_bond_orders": [0.34, 0.3, 0.28]}], "ωB97M-V_charges_e": {"Zr": 1.71, "C₆H₆NO₆": -1.8, "OH": -0.45, "H₂O, on average": 0.18}, "most_positive_proton": {"on": "O", "ωB97M-V_charge_e": 0.442, "B3LYP-D4_bond_length_Å": 0.972}, "ωB97M-V_levels_eV": {"highest filled": -10.171, "lowest empty": 0.61}, "ωB97M-V_dipole_D": 13.49, "ωB97M-V_SMD_solvation_energy_kJ_per_mol": -260.2, "B3LYP-D4_zero_point_energy_kJ_per_mol": 577.8, "symmetry_number": 0.5, "searched": {"relaxations by the learned potential": 308, "constitutions ranked by DFT": 32, "forms that DFT began to relax": 9}, "other_forms": [{"form": "[Zr(C₆H₆NO₆)(OH)(H₂O)₂]", "spin": "singlet", "shape": "capped octahedral", "donors": {"amine N of C₆H₆NO₆": 1, "carboxyl O of C₆H₆NO₆": 3, "OH": 1, "H₂O": 2}, "free_energy_above_it_with_no_outer_waters_kJ_per_mol": {"ωB97M-V": 0.3, "PBE0-D3(BJ)": -7.7, "r²SCAN-D4": 1.6, "LC-ωPBE-D3(BJ)": -5.8}}], "B3LYP-D4_harmonic_wavenumbers_cm⁻¹": "50 57 67 79 105 107 122 126 151 165 171 180 194 197 206 218 230 241 245 260 280 285 300 302 318 322 328 359 366 398 409 427 456 497 511 532 562 568 586 588 620 632 642 721 731 739 749 928 938 962 976 987 994 1029 1126 1138 1234 1277 1316 1324 1335 1363 1366 1384 1399 1429 1433 1466 1552 1558 1574 1655 1667 1679 3068 3071 3074 3127 3130 3132 3735 3737 3742 3816 3816 3822 3846", "B3LYP-D4_atoms_Å": "Zr 0.000 0.000 0.000; N 2.145 -0.796 -0.940; C 1.928 -2.213 -1.294; C 0.526 -2.393 -1.865; O -0.322 -1.471 -1.529; O 0.242 -3.370 -2.559; C 2.445 -0.003 -2.160; C 1.788 1.368 -2.160; O 2.231 2.276 -2.868; O 0.727 1.464 -1.434; C 3.194 -0.611 0.085; C 2.903 0.589 0.980; O 1.661 0.931 1.059; O 3.813 1.136 1.611; H 2.684 -2.586 -2.002; H 1.981 -2.826 -0.383; H 2.035 -0.520 -3.041; H 3.530 0.088 -2.314; H 4.193 -0.519 -0.365; H 3.209 -1.489 0.748; O 0.316 -1.467 1.339; O -2.097 -0.805 0.707; O -1.815 0.914 -1.236; O -0.838 1.712 1.268; H 1.139 -1.690 1.792; H -1.993 -1.315 1.528; H -2.835 -0.191 0.856; H -1.459 1.450 -1.964; H -2.431 0.283 -1.643; H -1.630 2.182 0.961; H -0.197 2.386 1.550", "its_clusters_with_outer_waters": [{"hydrogen_bonds_given_to_the_outer_waters": 6, "hydrogen_bonds_taken_from_them": 6, "ωB97M-V_charge_on_them_e": 0.11, "B3LYP-D4_bonds_to_the_centre_Å": {"carboxyl O of C₆H₆NO₆": [2.161, 2.178, 2.191], "amine N of C₆H₆NO₆": [2.518], "OH": [2.043], "H₂O": [2.251, 2.298, 2.318]}, "ωB97M-V_chemical_potential_less_that_with_no_outer_waters_kJ_per_mol": -44.4}], "the_first_cluster's_B3LYP-D4_atoms_Å": "Zr 0.000 0.000 0.000; N 2.115 -0.748 -1.145; C 1.882 -2.128 -1.610; C 0.432 -2.302 -2.035; O -0.397 -1.446 -1.556; O 0.094 -3.240 -2.773; C 2.333 0.159 -2.298; C 1.815 1.560 -2.016; O 2.246 2.545 -2.640; O 0.884 1.628 -1.146; C 3.223 -0.645 -0.172; C 2.964 0.431 0.878; O 1.736 0.656 1.165; O 3.917 0.998 1.437; H 2.561 -2.415 -2.428; H 2.045 -2.825 -0.775; H 1.753 -0.204 -3.160; H 3.392 0.181 -2.596; H 4.188 -0.471 -0.669; H 3.299 -1.589 0.387; O 0.358 -1.664 1.131; O -2.091 -0.611 0.793; O -1.573 0.890 -1.420; O -0.704 1.718 1.272; H 1.165 -1.743 1.657; H -2.127 -1.143 1.631; H -2.689 0.165 0.946; H -1.765 1.866 -1.416; H -2.396 0.385 -1.593; H -1.662 1.940 1.206; H -0.178 2.585 1.245; O -1.056 -3.920 1.504; H -0.501 -3.132 1.259; H -1.736 -3.997 0.796; O -3.682 -0.943 -1.552; H -3.272 -1.147 -0.689; H -3.389 -1.671 -2.143; O -2.652 -3.181 -2.880; H -1.662 -3.218 -2.936; H -2.987 -3.690 -3.633; O 3.143 3.534 2.227; H 3.420 2.607 2.032; H 3.109 3.587 3.195; O -1.931 3.546 -1.464; H -2.304 3.841 -0.619; H -1.032 3.950 -1.503; O -3.426 1.732 1.094; H -4.014 1.753 0.294; H -4.000 1.871 1.862; O 0.615 3.962 1.199; H 0.714 4.223 0.257; H 1.531 3.817 1.542; O -2.201 -2.052 3.092; H -1.851 -2.872 2.653; H -3.102 -2.262 3.379; O -4.950 1.521 -1.144; H -4.613 0.645 -1.433; H -4.659 2.138 -1.833; O -0.856 0.377 3.879; H -1.278 -0.475 3.651; H -0.752 0.832 3.022; O -3.128 -4.186 -0.341; H -3.864 -3.653 -0.003; H -2.982 -3.854 -1.258; O 0.663 4.566 -1.542; H 1.264 3.926 -1.998; H 0.866 5.440 -1.908"}], "notes_on_the_results": {"doubts": ["C₆H₉NO₆: In a cluster with outer waters: It has an imaginary wavenumber of 108i cm⁻¹, which was counted as real, so it may not be a minimum."]}, "run_times": ["a search by a learned potential (OrbMol-v2, with a cheap continuum), with single points by B3LYP-D4 in C-PCM water in PySCF, 2 runs (3 to 21 atoms): 18 to 189 s each on 8 vCPUs (AMD EPYC).", "relaxation of the likeliest forms by B3LYP-D4 in C-PCM water, in PySCF, 4 runs (18 to 22 atoms): 296 to 639 s each on 8 vCPUs (AMD EPYC, Intel Xeon).", "a search by a learned potential (OrbMol-v2, with a cheap continuum), with single points and forces by B3LYP-D4 in C-PCM water in PySCF (21 atoms): 198 s on 8 vCPUs (Intel Xeon).", "relaxation of the likeliest forms by B3LYP-D4 in C-PCM water, in PySCF (3 atoms): 17 s on 4 vCPUs (AMD EPYC).", "vibrations by B3LYP-D4 in C-PCM water, in PySCF, 2 runs (3 to 12 atoms): 5 to 289 s each on 4 vCPUs (AMD EPYC).", "def2-TZVPD single points in PySCF, in four functionals in SMD water, and in ωB97M-V also in C-PCM and a vacuum, 13 runs (3 to 22 atoms): 11 to 1,012 s each on 4 vCPUs (AMD EPYC).", "vibrations by B3LYP-D4 in C-PCM water, in PySCF, 5 runs (15 to 28 atoms): 212 to 1,546 s each on 16 vCPUs (AMD EPYC).", "a search for forms with more bound waters by a learned potential (OrbMol-v2, with a cheap continuum), with single points by B3LYP-D4 in C-PCM water in PySCF (21 atoms): 81 s on 8 vCPUs (Intel Xeon).", "a search of outer waters by a learned potential (OrbMol-v2, with a cheap continuum), 10 runs (51 to 67 atoms): 812 to 1,823 s each on 32 vCPUs (AMD EPYC, Intel Xeon).", "relaxation with outer waters by B3LYP-D4 in C-PCM water, in PySCF, 12 runs (51 to 58 atoms): 617 to 1,399 s each on 16 vCPUs (AMD EPYC, Intel Xeon).", "a search of outer waters by a learned potential (OrbMol-v2, with a cheap continuum), with a closed-shell stand-in for the centre, 4 runs (51 to 67 atoms): 748 to 1,925 s each on 32 vCPUs (AMD EPYC, Intel Xeon).", "vibrations with outer waters by B3LYP-D4 in C-PCM water, in PySCF, 20 runs (51 to 67 atoms): 1,407 to 4,242 s each on 32 vCPUs (AMD EPYC, Intel Xeon).", "def2-TZVPD single points in PySCF, in three functionals in SMD water, 3 runs (51 atoms): 867 to 1,027 s each on 16 vCPUs (AMD EPYC, Intel Xeon).", "a search by a learned potential (OrbMol-v2, with a cheap continuum), with single points by B3LYP-D4 in C-PCM water in PySCF, 2 runs (22 atoms): 309 to 352 s each on 16 vCPUs (AMD EPYC).", "a search by a learned potential (OrbMol-v2, with a cheap continuum), with single points and forces by B3LYP-D4 in C-PCM water in PySCF, 2 runs (22 to 40 atoms): 370 to 1,758 s each on 16 vCPUs (AMD EPYC).", "def2-TZVPD single points in PySCF, in three functionals in SMD water, 6 runs (58 atoms): 867 to 1,223 s each on 32 vCPUs (AMD EPYC, Intel Xeon).", "relaxation of the likeliest forms by B3LYP-D4 in C-PCM water, in PySCF (34 atoms): 1,337 s on 16 vCPUs (Intel Xeon).", "def2-TZVPD single points in PySCF, in four functionals in SMD water, and in ωB97M-V also in C-PCM and a vacuum, 4 runs (25 to 31 atoms): 973 to 1,570 s each on 8 vCPUs (AMD EPYC).", "vibrations by B3LYP-D4 in C-PCM water, in PySCF (31 atoms): 1,239 s on 32 vCPUs (AMD EPYC).", "relaxation with outer waters by B3LYP-D4 in C-PCM water, in PySCF, 2 runs (67 atoms): 1,123 to 1,253 s each on 32 vCPUs (AMD EPYC, Intel Xeon).", "def2-TZVPD single points in PySCF, in three functionals in SMD water (67 atoms): 1,335 s on 60 vCPUs (Intel Xeon)."]}